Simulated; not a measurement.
{"material": "amorphous Bi₆₃W₃₇ oxide", "family": "optical oxide films and glasses", "design": {"base": "Bi", "second": "W", "second_percent": 37, "third": null, "third_percent": 0, "fourth": null, "fourth_percent": 0}, "nominal_atomic_percent": {"Bi": 20.62, "O": 67.27, "W": 12.11}, "method": "One cell of this glass, which learned potentials quenched from the melt and DFT then relaxed. One cell's values scatter about the glass's. Springs kept the hot anions from pairing. So fast a quench leaves more disorder than a real glass has, and the composition may really crystallise or unmix. VASP then calculated the cells in r²SCAN+rVV10 at one k-point, without spin. A cell counts as relaxed if no force is over 0.15 eV/Å. A learned potential proposes how the ions follow a strain or a field, and directions in which it slides are pinned. That can leave one cell's modulus a fifth too high. The moduli are Voigt's averages, an upper bound. Neighbours are counted within 1.32 times the cation's usual distance to its three nearest anions, and their means are over the cations. The mean bond length averages each kind of bond's median. The formation energy is from the elements' crystals and molecules, whose runs had their own cutoff and k-meshes, with no correction. The electrons' responses are plain r²SCAN's. ε∞ and the Born charges are from our DFT code, by perturbation theory on a 3×3×3 mesh, and the ions' part of κ from its r²SCAN+rVV10 forces at one k-point. For the charges and the ions' part, our DFT code first relaxed each cell's atoms and volume again, in r²SCAN+rVV10. ε∞, the other values and any relaxed structure shown are of the cells as VASP had relaxed them. The spectrum is VASP's, of independent electrons on a 2×2×2 mesh, with the empty bands raised by HSE06's shift. Tauc's line is fitted where α is 30,000 to 200,000 per cm, and no gap is given where it ends well below the cells' lowest transitions. The index is at 633 nm, from our DFT code's ε∞, with that spectrum's dispersion.", "check_against_measurements": {"summary": "Against measurements on dense films and bulk glasses of oxides and oxynitrides, this method's mean error, and its root-mean-square error in a change, were: density 1% low and 5% (45 cases); Young's modulus 18% low and 21% (29 cases); index 1% high and 3% (34 cases); dielectric constant κ 3% low and 37% (76 cases); Tauc gap 13% low and 23% (31 cases, and 1 with no value). Over amorphous materials of all sorts, they were 1% high and 2% for 50 bond lengths, and 1% high and 13% for 53 coordination numbers. No formation energy or thermal conductivity was compared. Those cases had ε∞, the Born charges and the forces from VASP, so the index and κ with our DFT code's haven't been compared with measurements.", "properties": {"density": {"bar": "met", "least_change_taken_as_resolved": "12%"}, "Young's modulus": {"bar": "missed, with an error in a change of 21% (23% among films), against a bar of 11% and 64% for predicting no change", "least_change_taken_as_resolved": "26%"}, "refractive index": {"bar": "missed, with an error in a change of 4.1% among films, against a bar of 3.5% and 19% for predicting no change", "least_change_taken_as_resolved": "7%"}, "dielectric constant κ": {"bar": "missed, with an error in a change of 37% (45% among films), against a bar of 15% and 90% for predicting no change", "least_change_taken_as_resolved": "57%"}, "Tauc gap": {"bar": "missed, with an error in a change of 23%, against a bar of 9% and 39% for predicting no change", "least_change_taken_as_resolved": "26%"}, "mean bond length": {"bar": "missed, with an error in a change of 2.7% among films, against a bar of 2% and 22% for predicting no change", "least_change_taken_as_resolved": "4%"}, "mean coordination number": {"bar": "missed, with an error in a change of 13% (15% among films), against a bar of 10% and 69% for predicting no change", "least_change_taken_as_resolved": "17%"}}}, "atoms_in_the_cell": {"Bi": 20, "O": 66, "W": 12}, "density_g_per_cm3": 7.712, "youngs_modulus_gpa": null, "mean_coordination": 5.312, "mean_bond_length_angstrom": 2.138, "formation_energy_ev_per_atom": -1.831, "static_dielectric_constant": 23.057, "refractive_index": 2.191, "tauc_gap_ev": 3.417, "bulk_modulus_gpa": null, "shear_modulus_gpa": null, "electronic_dielectric_constant": 4.517, "hse06_gap_between_levels_at_gamma_ev": 3.447, "failures": [], "structure_from_the_learned_potential": {"cubic_cell_side_angstrom": 12.518, "positions_angstrom": {"Bi": [[3.167, 3.181, 3.089], [2.145, 1.393, 12.19], [4.566, 12.517, 2.41], [9.194, 12.342, 4.474], [2.727, 12.266, 5.512], [0.684, 9.741, 4.149], [4.38, 9.205, 3.659], [3.139, 3.638, 9.13], [2.421, 10.093, 0.95], [10.134, 3.66, 8.712], [10.993, 3.943, 4.993], [7.927, 5.634, 6.505], [1.205, 9.744, 7.787], [5.28, 3.076, 12.372], [12.451, 12.419, 2.352], [6.573, 5.682, 9.723], [7.931, 1.175, 11.806], [6.685, 2.425, 8.457], [10.84, 6.572, 2.6], [7.953, 10.368, 10.183]], "O": [[10.257, 0.152, 6.548], [6.558, 1.046, 4.459], [2.33, 8.173, 9.132], [2.14, 10.133, 5.829], [4.535, 10.221, 1.833], [0.453, 10.392, 1.955], [12.289, 12.363, 12.041], [2.798, 7.838, 11.933], [2.76, 5.412, 10.345], [2.663, 12.251, 1.338], [3.623, 2.618, 11.079], [10.926, 2.165, 1.959], [5.481, 3.372, 3.196], [11.67, 2.465, 7.637], [6.005, 1.121, 0.14], [1.197, 1.615, 9.666], [10.529, 8.383, 4.12], [1.091, 2.436, 2.268], [1.846, 2.112, 7.039], [0.158, 5.021, 5.802], [1.063, 7.685, 6.599], [6.969, 2.62, 10.611], [5.055, 7.236, 2.123], [7.268, 8.63, 2.437], [6.803, 6.098, 3.904], [3.071, 10.989, 8.408], [11.033, 0.263, 9.381], [8.753, 6.542, 1.762], [5.515, 10.945, 9.958], [12.296, 4.776, 2.836], [8.817, 10.365, 5.271], [3.138, 12.211, 11.08], [7.928, 4.315, 8.448], [0.054, 10.391, 9.995], [3.653, 2.371, 1.196], [4.921, 7.289, 10.11], [10.448, 4.777, 1.064], [9.209, 7.676, 6.551], [9.947, 10.8, 11.197], [7.654, 0.105, 7.153], [8.186, 3.243, 0.584], [9.765, 9.551, 1.382], [2.608, 6.174, 4.747], [9.902, 4.473, 6.778], [2.412, 9.055, 2.979], [6.925, 6.734, 8.011], [8.405, 3.106, 3.982], [9.029, 1.88, 8.584], [2.566, 5.312, 7.485], [4.15, 11.298, 4.217], [4.536, 0.923, 8.821], [6.496, 3.507, 6.053], [5.21, 4.112, 8.971], [7.481, 10.501, 12.507], [8.782, 5.406, 11.391], [9.292, 10.78, 8.423], [1.15, 11.874, 4.116], [0.13, 3.458, 12.443], [10.053, 5.619, 4.244], [8.074, 11.498, 2.604], [3.401, 1.287, 3.852], [0.636, 12.199, 7.446], [10.943, 11.649, 3.625], [6.78, 5.437, 0.992], [11.448, 9.602, 6.447], [7.926, 12.427, 9.976]], "W": [[9.974, 9.014, 5.678], [1.616, 6.042, 6.169], [4.084, 11.898, 9.572], [6.735, 6.764, 2.314], [12.169, 3.369, 1.619], [6.722, 2.788, 4.402], [8.138, 10.04, 1.583], [8.694, 4.936, 0.544], [3.161, 7.191, 10.358], [0.582, 1.377, 8.011], [11.472, 11.583, 10.665], [9.191, 0.031, 7.964]]}}, "structure_relaxed_by_dft": {"cubic_cell_side_angstrom": 11.702, "positions_angstrom": {"Bi": [[2.465, 3.192, 3.021], [2.025, 1.078, 11.09], [4.51, 0.08, 2.194], [8.383, 0.085, 3.854], [2.709, 11.547, 5.286], [0.791, 8.78, 3.954], [4.361, 8.517, 3.846], [2.791, 3.161, 8.096], [2.185, 9.199, 0.643], [9.674, 3.868, 8.637], [10.412, 3.267, 4.908], [7.927, 5.682, 5.888], [1.59, 8.975, 7.533], [4.603, 3.394, 11.615], [11.699, 11.511, 2.144], [5.726, 5.912, 8.423], [7.305, 1.251, 10.97], [6.251, 2.503, 7.536], [10.001, 6.508, 2.543], [7.803, 9.045, 9.245]], "O": [[10.094, 0.701, 6.6], [6.251, 1.405, 3.39], [3.027, 7.289, 8.647], [2.337, 9.079, 5.538], [5.187, 9.374, 1.956], [0.329, 9.425, 1.649], [10.019, 11.378, 0.194], [1.143, 7.193, 10.853], [1.533, 4.761, 9.132], [2.565, 11.26, 1.151], [3.236, 2.592, 10.129], [9.55, 2.363, 2.072], [5.651, 3.758, 2.264], [11.257, 2.575, 8.04], [5.493, 1.42, 0.339], [1.605, 1.046, 8.733], [9.034, 7.557, 4.457], [0.423, 2.604, 2.655], [1.123, 1.666, 6.041], [0.681, 4.236, 5.17], [0.68, 6.865, 6.706], [5.975, 1.166, 9.299], [4.329, 6.152, 2.478], [6.637, 7.514, 2.518], [6.622, 5.158, 3.937], [3.365, 10.338, 7.757], [10.679, 0.079, 8.957], [8.273, 5.523, 1.652], [5.909, 10.225, 8.649], [11.34, 4.944, 1.53], [7.958, 9.99, 4.961], [3.748, 11.418, 10.252], [7.447, 4.61, 7.918], [0.635, 10.376, 10.665], [2.927, 2.552, 1.062], [3.6, 5.674, 10.934], [9.556, 4.016, 11.622], [8.501, 7.592, 7.052], [9.881, 9.006, 10.122], [7.388, 0.437, 6.734], [7.091, 3.52, 10.781], [8.71, 8.495, 1.598], [2.131, 6.524, 4.271], [9.792, 4.368, 6.617], [2.602, 8.662, 2.716], [5.877, 6.368, 6.451], [7.836, 3.024, 4.897], [8.523, 1.949, 8.631], [3.018, 5.11, 6.614], [4.338, 10.638, 4.15], [4.318, 1.114, 7.455], [5.037, 3.127, 5.232], [4.819, 3.948, 8.452], [6.884, 9.336, 11.413], [8.256, 6.164, 10.334], [8.876, 10.034, 7.479], [1.141, 10.902, 3.921], [11.655, 2.33, 11.611], [9.813, 5.016, 3.992], [7.396, 10.89, 2.093], [3.129, 1.301, 3.584], [0.679, 10.921, 6.991], [10.148, 10.826, 3.351], [6.175, 5.568, 0.421], [10.821, 9.132, 5.823], [8.36, 11.152, 9.604]], "W": [[9.099, 8.794, 5.781], [1.602, 5.69, 5.73], [4.548, 11.389, 8.66], [6.017, 5.798, 2.285], [10.92, 3.194, 1.284], [6.272, 3.099, 3.986], [7.094, 9.2, 1.471], [7.988, 4.946, 11.551], [2.278, 6.23, 9.906], [0.306, 0.957, 7.463], [10.59, 10.633, 10.408], [8.784, 0.223, 7.784]]}}, "notes_on_the_results": {"why_null": "Values of youngs_modulus_gpa, bulk_modulus_gpa and shear_modulus_gpa that aren't known to be sound are left out."}, "run_times": ["r²SCAN response to a field in our DFT code, 6 runs (98 atoms): 35 to 42 s each on one H100.", "r²SCAN+rVV10 relaxation in our DFT code, 3 runs (98 atoms): 72 to 269 s each on 8 vCPUs (AMD EPYC, Intel Xeon).", "r²SCAN+rVV10 force constants in our DFT code, along moves proposed by the learned potential PET-MAD-S 1.6, 3 runs (98 atoms): 149 to 206 s each on 8 vCPUs (AMD EPYC)."]}